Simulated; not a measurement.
{"formula": "SrIrSbO6", "space_group": "P-31c", "property": "orbital make-up of the electronic states", "method": {"name": "r²SCAN, with Löwdin's projections of the states", "program": "our DFT code", "known_error": "In our tests on 61 crystals, our DFT code and VASP agreed within 0.05 eV on a centre and 1 point on a share nine times in ten, but another choice of orbitals often changes a share by 10 to 60% of itself, and typically moves a centre by 0.1 eV, or by 0.3 for an early metal's d and 0.7 for a metal's p."}, "notes": ["Our DFT code projects the states on free atoms' orbitals, made orthogonal by Löwdin's method, and our own script averages over energy, so counts and shares are approximate.", "A shell's centre is the mean energy of the middle 80% of its filled states, over all its element's atoms, and its marks are the means around their 10% and 90% points. Its count includes its share of the bonds, so a formally empty shell has one too.", "What a shell has below the lowest energy that is counted, as in the 2s bands of N, O and F, is left out, so its count can be short.", "Energies are from the valence-band top, and states are counted down to −12 eV, or −17 for Sb 5s. A shell may have gaps between its marks, so its centre is a mean and needn't be a level. Weight in a distant band can pull a mark far out, and the centre too.", "The shares of the highest filled and the lowest empty state are means over any states that are degenerate with them. Those within 0.3 eV can differ, since a flatter band nearby can outweigh that state.", "The rest of the states lies in shells that aren't named, such as most elements' outer s, or in no orbital, as between the atoms. Most metals' empty p shells aren't projected on, so their neighbours' counts and shares take in part of that weight.", "The empty d shell of Sr is projected on for the shares, and not for the counts.", "The d shell of Sr is wide enough to take in part of the neighbours' states, so its weight in the filled states can be too high.", "These states are calculated without spin–orbit coupling, which would split Ir 5d and Sb 5p, and could mix or swap the make-up of the band edges.", "The remaining notes are on the crystal's structure and ground state.", "With spin–orbit coupling a gap in r²SCAN is usually too narrow, so it needn't be nearer the real one than the gap without.", "The magnetic orders were compared without spin–orbit coupling, which is strong on Ir, and can change which is lowest.", "r²SCAN can choose the wrong magnetic order, or give one to a crystal that really has none."], "caution": "The crystal's structure or ground state is in some doubt; see the notes after the results.", "structure": {"cell": {"a": 5.274, "c": 10.719}, "sites": [["Sr", "2b", 0, 0, 0], ["Ir", "2c", "1/3", "2/3", 0.25], ["Sb", "2d", "2/3", "1/3", 0.25], ["O", "12i", 0.0047, 0.3797, 0.148]], "relaxed_in": "r²SCAN", "starting_structure": "a calculated one from the Alexandria database"}, "values": {"filled_shells": {"Ir 5d": {"electrons_per_atom": 6.3, "centre_eV": -4.51, "lower_mark_eV": -7.1, "upper_mark_eV": -0.6}, "Sb 5s": {"electrons_per_atom": 0.7, "centre_eV": -8.77, "lower_mark_eV": -9.4, "upper_mark_eV": -3.8}, "Sb 5p": {"electrons_per_atom": 1.0, "centre_eV": -5.85, "lower_mark_eV": -7.3, "upper_mark_eV": -3.0}, "O 2p": {"electrons_per_atom": 5.0, "centre_eV": -3.87, "lower_mark_eV": -6.9, "upper_mark_eV": -1.8}}, "shares_within_0.3_eV_of_the_valence_band_top_percent": {"Ir 5d": 53, "O 2p": 42, "Sb 5s": 2, "Sb 5p": 1, "Sr 4d": 1, "the rest": 2}, "shares_within_0.3_eV_of_the_conduction_band_bottom_percent": {"Ir 5d": 55, "O 2p": 40, "Sr 4d": 1, "Sb 5p": 1, "Sb 5s": 1, "the rest": 2}, "shares_of_the_highest_filled_state_percent": {"Ir 5d": 52, "O 2p": 45, "Sb 5p": 1, "Sr 4d": 1, "the rest": 1}, "shares_of_the_lowest_empty_state_percent": {"Ir 5d": 56, "O 2p": 37, "Sr 4d": 2, "Sb 5s": 1, "Sb 5p": 1, "the rest": 2}}, "ground_state": {"method": "r²SCAN", "program": "our DFT code", "energy_above_hull_meV_per_atom": 34, "magnetic_order": "antiferromagnetic", "kind_of_order_is_decided_in_this_method": false}, "notes_on_the_results": {"notes": ["The remaining notes are on the crystal's structure and ground state.", "The magnetic order is undecided, since the lowest states are too close to rank with confidence.", "Without a U, the gap in r²SCAN of a compound with moments on an open d shell can be several times too narrow.", "By the formula's charges, its Ir has four 5d electrons, and in an octahedron spin–orbit coupling usually leaves such an ion with no moment (J = 0). So the real crystal may well have no moments on Ir, and no order of them. In our tests K₂OsBr₆ and Ba₂YIrO₆ kept their moments even with the coupling, though both are really non-magnetic (Warzanowski et al., doi:10.1103/PhysRevB.108.125120, 2023; and Hammerath et al., arXiv:1707.06027, 2017)."]}, "run_times": {"this_property": ["Our DFT code, r²SCAN single point with density of states, 2 runs (18 atoms, 147 k-points, 864-point k-mesh for the density of states, spin-polarised): 71 to 76 s each on 16 vCPUs (AMD EPYC).", "Of these, the runs added for the analysis of the shells (methods run: r²SCAN) used 19 vCPU-minutes.", "Of these, the runs added for the analysis of the band edges (methods run: r²SCAN) used 20 vCPU-minutes.", "A calculation may also rest on runs that weren't added for it."]}}